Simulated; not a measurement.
{"formula": "CaIrAl2", "space_group": "Cmcm", "property": "Mössbauer parameters", "of": {"nucleus": "193Ir"}, "method": {"name": "r²SCAN", "program": "dft", "known_error": "These runs use's own PAW data, which differ from the ground state's."}, "notes": ["Spin–orbit coupling is left out, which can move the gradients at and beside Ir. In our tests it moved some heavy elements' by next to nothing, and Bi's in Bi₂Se₃ by over half."], "caution": "The crystal's structure or ground state is in some doubt; see the notes after the results.", "structure": {"cell": {"a": 4.18, "b": 10.705, "c": 7.202}, "sites": [["Ca", "4c", 0, 0.0554, 0.25], ["Ir", "4c", 0, 0.7837, 0.25], ["Al", "8f", 0, 0.3253, 0.06]], "relaxed_in": "r²SCAN", "starting_structure": "a calculated one from the Alexandria database"}, "values": {"sites": {"Ir": {"isomer_shift_mm_per_s": 1.32, "quadrupole_splitting_mm_per_s": 2.5, "Vzz_1e21_V_per_m2": 16.1, "asymmetry": 0.16, "Vzz_axis": "along b"}}}, "ground_state": {"method": "r²SCAN", "program": "dft", "energy_above_hull_meV_per_atom": 22, "magnetic_order": "none"}, "notes_on_the_results": {"notes": ["The parameters are for atoms at rest. Velocities are for the γ ray of 73 keV. The splitting has the sign of eQVzz, for the ground level's tabulated quadrupole moment Q of +751 mb (Stone, IAEA, INDC(NDS)-0833, 2021).", "By Löwdin's projections in the DFT code, Ir's d orbitals hold 8.28 electrons, and dxy + dx²−y² − (dxz + dyz)/2 − dz² is −0.08, with z along the axis of Vzz. These counts move charge from anions to cations, so they compare only between sites with like neighbours, and to about 0.03 electron. A positive imbalance makes Vzz more positive, but uneven p orbitals, which aren't counted, often outweigh it.", "The isomer shift is against Ir metal, from the density at the nucleus by a straight line that is fitted to the measured shifts of 7 sites. So few sites make the known error itself unsure, and five of them are complex ions, which we calculated in salts of our own choice.", "The remaining notes are on the crystal's structure and ground state.", "The crystal lies 22 meV per atom above another structure of this formula, one built by analogy with a form of CaIrGa₂, in space group Pnma."]}, "run_times": {"this_property": ["r²SCAN single point with electric field gradients (8 atoms, 2,520 k-points): 1.9 min on 4 vCPUs (Intel Xeon).", "r²SCAN single point with electric field gradients on a coarser k-mesh as a check (8 atoms, 1,344 k-points): 38 s on 4 vCPUs (Intel Xeon).", "r²SCAN single point (8 atoms, 540 k-points): 17 s on 4 vCPUs (AMD EPYC).", "Together these used 11 vCPU-minutes."]}}